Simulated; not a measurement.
{"material": "amorphous SiO₂/largely crystalline HfO₂ with an oxide layer of 75% Rb and 25% U", "family": "dipole layers between amorphous silica and largely crystalline hafnia", "design": {"dopant": "Rb", "codopant": "U", "share": 25}, "added_cations_1e14_per_cm2": {"Rb": 5.44, "U": 1.81}, "method": "Learned potentials made this structure. NEP89 quenched the two films, and PET-MAD relaxed them, and then, with every mass set to 25 u, melted the middle of the stack at 5000 K, held it at 3200 K for 4.5 ps, cooled it to 1400 K in 9 ps and then to 100 K, and relaxed it. r²SCAN at 500 eV (PAW, Γ point, dipole correction) then relaxed it for up to 12 steps, towards 0.12 eV/Å. Atoms tagged 0 stayed where the potentials put them, and those tagged 2 moved as one body. The undoped stacks' and crystalline oxides' values were calculated beforehand in the DFT code, with the same PAW files. A threshold shift is the vacuum step of a blank, which is the same stack with a layer of HfO₂, less this stack's.", "check_against_measurements": "This method missed its check: for six elements, differences between mean shifts were 0.32 V off, where 0.25 was allowed and predicting no change gives 0.44. That supports a large change's direction, and not its size. The other quantities are unchecked. No measured shift was compared for Rb. No measured shift was compared for U.", "limits": "There is no silicon channel, gate metal or fixed charge, and the layer was put at the interface by hand. The potentials have no explicit long-range electrostatics. PET-MAD's energies favour large dipoles more than r²SCAN's do, so it probably exaggerates differences between layers. The slab's free faces can set its gap. The melt's height is fixed by an assumed volume for each oxide, which the added thickness mostly repeats.", "note": "This is one small glass. Its step scatters from glass to glass by 0.6 to 1.2 V, depending on the layer, so only the mean of many is a prediction. A state's shares are as the DFT code divides it among the atoms, and another division would give other shares.", "zero_of_the_shifts": "The blank only adds HfO₂ to HfO₂, which should shift nothing, yet its vacuum step lies 0.26 ± 0.05 V from that of the stack with no layer, for an unknown cause. So the zero of these shifts is unsure by about that much, and those from the blank were mostly more negative than the measured ones.", "threshold_shift_of_all_cells_V": {"mean": -1.321, "standard_error": 0.109, "cells": 113, "mean_from_the_stack_with_no_layer": -1.048}, "r2SCAN": {"vacuum_step_hafnia_less_silica_eV": 0.315, "slab_gap_eV": 1.809, "highest_filled_state_shares": {"Si": 0.0, "O": 0.94, "Hf": 0.05, "Rb": 0.01, "U": 0.0}, "lowest_empty_state_shares": {"Si": 0.0, "O": 0.09, "Hf": 0.0, "Rb": 0.0, "U": 0.9}, "threshold_shift_V": -2.009, "largest_force_left_eV_per_angstrom": 0.103, "dopants": {"Rb": {"effective_coordination_number": 6.38, "oxygen_bond_angstrom": 2.942, "share_of_its_oxygens_on_Si": 0.58, "share_of_its_oxygens_on_Hf": 0.48}, "U": {"effective_coordination_number": 2.5, "oxygen_bond_angstrom": 1.867, "share_of_its_oxygens_on_Si": 0.0, "share_of_its_oxygens_on_Hf": 0.6}}, "Si_O_Si_bridges": 44, "oxygens_on_one_Si": 8, "O_O_bonds": 0}, "structure_from_the_learned_potentials": {"cell_angstrom": [10.5, 10.5, 30.0], "elements": "Si O O O O O Si O O O O O Si Si O Si O O O Si O O O Si O Si Si Si O O Si Si O Si Si Si O O O Si Si O Si O O Si O O O O O Si O Si O O O O Si O Si O Si O O O O O O O O O O O O O O O Hf Hf O O O O O Hf Hf Hf Hf O O O O O O O Hf O Hf Hf O Hf O Hf Hf O O O O O Hf O O O O O O Hf O O O Hf O O Hf Hf O Hf O O Hf O Hf Hf O Hf O O O O O O Hf Hf O O Rb U Rb U O Rb Rb O Rb O O Rb O O O", "tags": "11011111001111111000010010000111011000100000100000101010101000101110011111122212122121211121221121222221222111211212211212111112221221221112221111111111111111111", "positions_angstrom": [[9.72, 2.689, 11.736], [0.676, 7.056, 12.962], [5.498, 1.942, 7.995], [6.547, 8.043, 13.394], [7.176, 0.416, 13.992], [5.199, 6.665, 11.221], [2.496, 6.855, 9.623], [1.714, 4.594, 13.053], [8.62, 5.064, 6.896], [3.021, 6.167, 8.202], [3.017, 2.292, 12.491], [7.083, 4.902, 11.701], [4.9, 8.2, 10.738], [6.996, 1.834, 13.188], [3.122, 6.749, 13.543], [5.547, 5.313, 12.026], [4.745, 9.398, 11.703], [2.45, 4.68, 5.992], [6.457, 4.384, 8.224], [3.416, 8.642, 6.456], [3.221, 0.674, 7.635], [8.286, 5.774, 9.445], [1.993, 8.897, 7.252], [6.089, 3.212, 7.173], [9.262, 8.952, 13.33], [8.752, 9.887, 7.518], [2.376, 6.126, 6.687], [6.188, 8.374, 8.007], [5.011, 3.895, 6.17], [3.908, 1.756, 10.144], [1.952, 6.124, 12.628], [4.361, 2.508, 11.573], [9.232, 0.253, 6.218], [8.45, 5.441, 11.031], [9.581, 7.389, 13.159], [0.744, 7.982, 7.779], [3.233, 3.182, 7.988], [9.786, 8.64, 7.69], [1.042, 7.572, 9.315], [7.53, 5.58, 8.011], [8.826, 3.444, 6.797], [0.48, 1.343, 7.835], [0.002, 1.269, 6.276], [3.533, 9.895, 5.426], [2.274, 6.057, 11.01], [3.462, 3.5, 6.389], [7.404, 2.807, 6.325], [4.726, 8.61, 7.39], [8.807, 0.345, 8.837], [3.287, 2.171, 5.482], [5.304, 5.432, 13.612], [3.953, 1.818, 8.537], [0.372, 2.433, 12.851], [2.821, 0.724, 6.029], [4.633, 4.087, 11.402], [9.991, 2.781, 5.869], [5.682, 1.78, 12.164], [9.069, 2.975, 8.339], [4.225, 6.142, 14.64], [6.768, 6.92, 7.589], [9.789, 1.638, 8.896], [0.836, 6.633, 6.849], [1.828, 3.027, 13.396], [7.237, 9.408, 7.344], [3.504, 8.07, 9.872], [10.253, 1.824, 10.424], [9.543, 4.236, 11.296], [3.229, 7.18, 5.775], [1.272, 0.677, 5.515], [8.938, 6.795, 11.751], [8.312, 2.057, 12.205], [6.094, 8.494, 9.6], [5.621, 6.439, 19.819], [6.673, 0.42, 17.918], [9.128, 7.636, 18.661], [10.164, 5.392, 24.525], [2.107, 5.398, 24.564], [7.675, 3.649, 22.756], [10.157, 3.505, 20.422], [0.959, 0.142, 24.145], [6.635, 4.021, 19.253], [10.201, 3.641, 22.567], [2.108, 8.891, 24.564], [8.907, 2.0, 20.909], [4.908, 5.404, 24.506], [10.195, 0.257, 20.439], [3.539, 8.896, 23.03], [4.362, 8.871, 17.031], [2.474, 1.043, 19.216], [3.747, 8.911, 20.934], [4.91, 1.903, 24.508], [9.321, 8.967, 20.962], [10.201, 7.143, 22.568], [4.95, 7.148, 22.547], [3.644, 5.194, 20.913], [6.136, 1.781, 20.225], [8.792, 5.399, 23.052], [4.182, 3.952, 18.389], [8.791, 1.899, 23.052], [0.959, 7.144, 24.146], [7.677, 7.151, 22.756], [6.2, 0.152, 24.139], [4.908, 8.901, 24.504], [6.482, 1.255, 15.939], [0.96, 3.643, 24.146], [2.421, 0.144, 22.746], [4.948, 3.647, 22.551], [6.553, 5.209, 16.554], [8.447, 9.304, 16.258], [0.979, 1.979, 20.368], [6.201, 3.65, 24.139], [9.375, 3.383, 18.702], [7.808, 2.367, 16.864], [7.348, 5.401, 24.569], [1.192, 10.055, 19.388], [2.423, 3.647, 22.749], [10.164, 8.9, 24.524], [7.72, 2.12, 18.82], [2.102, 2.164, 17.683], [2.11, 1.893, 24.564], [9.012, 0.373, 18.854], [6.201, 7.151, 24.136], [4.675, 1.973, 16.067], [1.426, 6.911, 19.865], [3.408, 7.077, 20.154], [7.772, 9.19, 18.5], [3.532, 5.031, 15.601], [3.54, 1.896, 23.032], [7.351, 1.903, 24.574], [7.673, 0.153, 22.758], [4.912, 3.533, 20.26], [7.348, 8.902, 24.57], [3.539, 5.398, 23.032], [5.23, 10.459, 20.396], [2.42, 7.146, 22.745], [8.791, 8.902, 23.05], [6.679, 9.231, 20.137], [6.479, 7.906, 17.57], [3.675, 1.85, 20.726], [4.948, 0.149, 22.551], [10.168, 1.893, 24.52], [10.199, 0.14, 22.565], [10.047, 7.17, 20.343], [3.358, 3.258, 16.569], [6.817, 2.823, 14.399], [5.729, 9.789, 15.739], [3.691, 10.26, 13.955], [5.954, 5.857, 18.113], [8.99, 4.246, 15.482], [7.406, 8.59, 14.859], [3.814, 7.241, 18.222], [0.232, 0.671, 16.259], [1.94, 10.178, 10.92], [2.708, 9.343, 16.315], [7.716, 9.809, 11.314], [4.088, 10.347, 18.705], [4.81, 7.323, 15.548], [0.986, 7.362, 16.891], [2.018, 2.708, 14.937], [9.32, 5.376, 20.861], [8.903, 6.786, 14.498]]}, "structure_after_r2SCAN": {"cell_angstrom": [10.5, 10.5, 30.0], "elements": "Si O O O O O Si O O O O O Si Si O Si O O O Si O O O Si O Si Si Si O O Si Si O Si Si Si O O O Si Si O Si O O Si O O O O O Si O Si O O O O Si O Si O Si O O O O O O O O O O O O O O O Hf Hf O O O O O Hf Hf Hf Hf O O O O O O O Hf O Hf Hf O Hf O Hf Hf O O O O O Hf O O O O O O Hf O O O Hf O O Hf Hf O Hf O O Hf O Hf Hf O Hf O O O O O O Hf Hf O O Rb U Rb U O Rb Rb O Rb O O Rb O O O", "tags": "11011111001111111000010010000111011000100000100000101010101000101110011111122212122121211121221121222221222111211212211212111112221221221112221111111111111111111", "positions_angstrom": [[9.803, 2.696, 11.681], [0.863, 7.192, 12.786], [5.498, 1.942, 7.995], [6.795, 7.902, 13.294], [7.251, 0.382, 13.813], [5.267, 6.654, 11.12], [2.515, 6.857, 9.613], [1.679, 4.664, 13.076], [8.62, 5.064, 6.896], [3.021, 6.167, 8.202], [3.073, 2.436, 12.386], [7.186, 4.9, 11.601], [4.911, 8.201, 10.741], [7.098, 1.84, 13.094], [3.261, 6.729, 13.433], [5.639, 5.284, 11.868], [4.782, 9.362, 11.754], [2.45, 4.68, 5.992], [6.457, 4.384, 8.224], [3.416, 8.642, 6.456], [3.221, 0.674, 7.635], [8.348, 5.795, 9.398], [1.993, 8.897, 7.252], [6.089, 3.212, 7.173], [9.428, 9.008, 13.145], [8.752, 9.887, 7.518], [2.376, 6.126, 6.687], [6.188, 8.374, 8.007], [5.011, 3.895, 6.17], [3.944, 1.704, 10.131], [2.056, 6.137, 12.553], [4.426, 2.547, 11.482], [9.232, 0.253, 6.218], [8.563, 5.441, 10.969], [9.762, 7.453, 13.028], [0.744, 7.982, 7.779], [3.233, 3.182, 7.988], [9.786, 8.64, 7.69], [1.053, 7.563, 9.313], [7.53, 5.58, 8.011], [8.826, 3.444, 6.797], [0.48, 1.343, 7.835], [0.002, 1.269, 6.276], [3.533, 9.895, 5.426], [2.35, 5.966, 10.943], [3.462, 3.5, 6.389], [7.404, 2.807, 6.325], [4.726, 8.61, 7.39], [8.807, 0.345, 8.837], [3.287, 2.171, 5.482], [5.371, 5.301, 13.447], [3.953, 1.818, 8.537], [0.44, 2.458, 12.82], [2.821, 0.724, 6.029], [4.745, 4.091, 11.166], [9.991, 2.781, 5.869], [5.733, 1.846, 12.127], [9.069, 2.975, 8.339], [4.387, 6.102, 14.486], [6.768, 6.92, 7.589], [9.789, 1.638, 8.896], [0.836, 6.633, 6.849], [1.894, 3.086, 13.34], [7.237, 9.408, 7.344], [3.493, 8.087, 9.906], [10.342, 1.817, 10.389], [9.652, 4.237, 11.217], [3.229, 7.18, 5.775], [1.272, 0.677, 5.515], [9.086, 6.779, 11.678], [8.376, 2.061, 12.062], [6.076, 8.535, 9.588], [6.084, 6.321, 19.444], [6.956, 0.378, 17.878], [9.6, 7.524, 18.317], [10.707, 5.271, 24.179], [2.65, 5.277, 24.218], [8.218, 3.529, 22.41], [10.698, 3.39, 20.089], [1.502, 0.022, 23.799], [7.069, 3.898, 18.849], [10.745, 3.521, 22.222], [2.652, 8.771, 24.218], [9.417, 1.904, 20.556], [5.452, 5.283, 24.16], [10.647, 0.122, 20.116], [4.083, 8.776, 22.684], [4.566, 8.794, 16.812], [2.906, 0.915, 18.958], [4.259, 8.82, 20.583], [5.454, 1.782, 24.162], [9.782, 8.837, 20.612], [10.744, 7.023, 22.222], [5.493, 7.028, 22.202], [4.156, 5.08, 20.597], [6.684, 1.729, 20.083], [9.335, 5.279, 22.706], [4.602, 3.955, 18.111], [9.335, 1.779, 22.706], [1.503, 7.024, 23.801], [8.22, 7.031, 22.411], [6.743, 0.031, 23.794], [5.452, 8.78, 24.158], [6.798, 1.17, 15.83], [1.504, 3.523, 23.801], [2.964, 0.023, 22.4], [5.492, 3.526, 22.206], [6.734, 5.055, 16.14], [8.636, 9.483, 16.032], [1.469, 1.823, 20.123], [6.745, 3.53, 23.793], [9.891, 3.262, 18.376], [8.31, 2.117, 16.613], [7.892, 5.281, 24.223], [1.634, 9.918, 19.08], [2.967, 3.526, 22.404], [10.708, 8.779, 24.178], [8.201, 2.032, 18.606], [2.472, 2.112, 17.504], [2.654, 1.772, 24.218], [9.436, 0.222, 18.54], [6.745, 7.031, 23.79], [4.989, 1.944, 15.916], [1.9, 6.78, 19.572], [3.87, 6.972, 19.907], [8.232, 9.039, 18.223], [3.676, 5.052, 15.487], [4.084, 1.776, 22.686], [7.895, 1.782, 24.228], [8.217, 0.032, 22.412], [5.424, 3.424, 19.996], [7.892, 8.782, 24.224], [4.083, 5.278, 22.686], [5.769, 10.392, 19.982], [2.964, 7.026, 22.399], [9.335, 8.782, 22.705], [7.116, 9.026, 19.828], [6.998, 7.752, 17.12], [4.191, 1.749, 20.364], [5.491, 0.029, 22.205], [10.712, 1.773, 24.175], [10.743, 0.019, 22.219], [10.523, 7.043, 20.016], [3.673, 3.228, 16.408], [7.056, 2.804, 14.329], [5.935, 9.747, 15.6], [3.902, 10.552, 13.929], [6.231, 5.731, 17.719], [9.287, 4.212, 15.37], [7.57, 8.516, 14.786], [4.213, 7.108, 17.949], [0.47, 0.664, 16.108], [1.82, 10.02, 11.22], [2.93, 9.251, 16.082], [7.732, 9.803, 11.265], [4.479, 10.218, 18.379], [5.08, 7.263, 15.337], [1.336, 7.115, 16.513], [2.196, 2.71, 14.844], [9.829, 5.244, 20.518], [9.175, 6.848, 14.412]]}, "run_times": ["melt and quench of 2 cells with the learned potential PET-MAD, 64 runs (161 atoms): 2,244 to 7,553 s each on 4 vCPUs (AMD EPYC, Intel Xeon).", "r²SCAN relaxation, 122 runs (161 atoms): 326 to 2,683 s each on 16 vCPUs (AMD EPYC, Intel Xeon).", "HSE06 single point, 2 runs (161 atoms): 611 to 837 s each on 16 vCPUs (AMD EPYC)."]}